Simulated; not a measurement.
{"reaction": "[CeF₅(H₂O)₂]⁻ + e⁻ ⇌ [CeF₅(H₂O)]²⁻ + H₂O", "what": "Reduction of Ce(IV) with 5 × fluoride, at a net charge of −1, to Ce(III), with no proton", "ligand": {"name": "fluoride", "as_a_neutral_molecule": "HF", "SMILES_without_its_movable_protons,_and_with_its_donors_numbered": "[F-:1]"}, "about": "An equilibrium in water at 25 °C and infinite dilution, of the sort that decides what wet etches, cleans and polishes dissolve and keep in solution. A complex here has one central atom, and is given in its lowest form found, with whatever number of bound waters that has. Ions and ligands are crossed to fill series, so many of these species would really precipitate, polymerise or react further, or form too slowly to be seen, and none of that is considered.", "series": ["Reduction of M(IV) with 5 × fluoride, at a net charge of −1, to M(III), with no proton", "Reduction of Ce(IV) with 5 × L, at a net charge of −1, to Ce(III), with no proton", "Reduction of Ce(IV) with n × fluoride, at a net charge of +4 − n, to Ce(III), with no proton", "Reduction of Ce(IV) with 5 × fluoride, at a net charge of q, to Ce(III), with no proton"], "method": {"solvent": "There are two models of the water, both inside a continuum. The fuller one gives each solute 12 explicit outer waters, beyond any that are bound to its centre. The other has no outer waters. The continuum has no hydrogen bonds, and hydrates small or highly charged ions too weakly, so without outer waters a reaction that neutralises charge is often too favourable by many powers of ten.", "structures": "The learned potential OrbMol-v2, with a cheap continuum and corrections from DFT, searched the number of bound waters, the donors, the protons' places, the shape and the conformation. The lowest forms were then relaxed in B3LYP-D4 by PySCF, in C-PCM water with SMD's radii, with def2-SVP on H to F, def2-TZVP on heavier atoms (less the main groups' f functions), and diffuse functions on N, chalcogens and halogens. They were ranked by their free energy in ωB97M-V, the main method, less 8 kJ/mol for each bound water, which is our estimate of its gain from outer waters. The lowest was given outer waters, as were any close second and any likely form with one or two more bound waters, which may last only among outer ones. The lowest of those was then taken, by that method and the potential's vibrations, or by DFT's own where those were in doubt. It's used in every method. The model with no outer waters uses the form from which that cluster was begun, which needn't be its own lowest. Except under its clusters, a species is described below as it is with no outer waters.", "outer_waters": "The learned potential searched about 250 arrangements of the outer waters on that form, and B3LYP-D4 relaxed the whole of the likeliest cluster in which the solute keeps its protons and ligands. Its vibrations are from one-sided differences of DFT's forces, less the potential's estimate of their anharmonic error. A solute X has the chemical potential of X(H₂O)₁₂, less that of (H₂O)₁₂ at a twelfth of the liquid's concentration. One minimum so stands for the liquid's many arrangements. Bound waters may come off as it relaxes, which leaves more than 12 outer ones, and those further ones are subtracted at water's own chemical potential. The solute's conformation isn't searched again among the waters, so it may keep an inner hydrogen bond that they would really open. A free ligand, or an ion with only water's ligands, usually has the mean of two or three independent searches. Any CCSD(T) value with outer waters is ωB97M-V's, plus what CCSD(T) changes in the reaction without them, in which each proton is for this counted as H₃O⁺ less H₂O. There is none if a species has another form among the waters.", "free_energies": "All methods share the terms for nuclear motion: a rigid rotor with B3LYP-D4's unscaled harmonic vibrations, from differences of its forces, with Grimme's free-rotor entropy for modes under about 100 cm⁻¹. Small imaginary wavenumbers, which waters' nearly free turns often give, count as real. The terms include the spin's multiplicity and the symmetry number, which for a complex and its clusters is that of its donors on the nearest ideal polyhedron, halved if it's chiral and its ligand isn't. A linear complex has the whole molecule's, if that is larger. Other forms, conformers and orbital degeneracy aren't counted. Solutes are at 1 mol/L, and water is the pure liquid.", "stand_ins": "So it searched again, with a closed-shell element standing in for the centre, for the forms and outer waters of [CeF₅(H₂O)₂]⁻, and for the forms and outer waters of [CeF₅]²⁻. DFT relaxed both results with the real element, and the second was taken if it was clearly lower or a new form.", "energies": "Final energies are single points by PySCF, in the def2-TZVPD basis with density fitting, in SMD's continuum of water at 25 °C, with SMD18's radii for Br and I and at least 2 Å for each metal. Elements past Kr have def2's scalar-relativistic core potentials, and there is no other relativity, no spin–orbit coupling and no counterpoise correction. The second continuum is C-PCM, with 1.2 times the van der Waals radii (1.32 Å for H, and at least 2.4 Å for metals) and no surface tensions. The values in a vacuum are on the same structures. There most ions with two or more negative charges don't bind their last electrons, which only the basis holds in. Ce has def2-TZVP, with no diffuse functions. Open shells are unrestricted. Several fillings of the centre's open shell were tried where its levels lie close. ", "water": "With outer waters, a water molecule's chemical potential is the step from (H₂O)₁₂ to (H₂O)₁₃, by the means of about 16 searches of each. Without them, it's that of one molecule in the continuum, at 55.34 mol/L.", "protons": "With outer waters, the proton's chemical potential is calculated, as the step from (H₂O)₁₂ to H⁺(H₂O)₁₂. Without them it isn't calculated: its hydration free energy is −1112.5 kJ/mol, which Tissandier and colleagues derived from measurements (as given by Kelly, Cramer and Truhlar, J. Phys. Chem. B 111, 408).", "electrons": "The electron is at the standard hydrogen electrode, with H₂ gas at 1 bar calculated in the same method.", "properties": "Charges, spins and Wiberg's bond orders are of ωB97M-V's orbitals in SMD, in intrinsic atomic orbitals that are built on the free atoms' Hartree–Fock orbitals. The frontier levels are that calculation's too, where the lowest empty one is often a diffuse state, and the dipole is about the centre of mass.", "tests": "Of 464 species that were searched again with twice the starts, 13 came out over 14 kJ/mol lower with outer waters, which is 2.5 powers of ten in a constant, and 13 as much higher. The largest fall was 25 kJ/mol. Of 925 searches of outer waters on ions that had several, 1 ended over 25 kJ/mol above their middle one, or the lower of two. Such a stray is left out, but wouldn't be noticed in a complex with a ligand, which nearly always has only one. In 189 reactions with no outer waters, ωB97M-V/def2-QZVPPD was 2.9 kJ/mol from the main method on average (4.2% of their free energies' mean size). In 189 reactions with no outer waters, ωB97M-V by Psi4 was 0.9 kJ/mol from the main method on average (1.3% of their free energies' mean size).", "runs": "The runs below include those on rival forms, whose warnings needn't apply to the forms that are used."}, "results": [{"model": "with 12 outer waters", "equation": "[CeF₅(H₂O)₂]⁻ + e⁻ ⇌ [CeF₅(H₂O)]²⁻ + H₂O", "known_error": "Against 76 potentials that were measured, or follow from measured constants, ωB97M-V's values with 12 outer waters were 0.20 V off on average (34% of their mean size), with a mean error of +0.12. The other methods' average misses were: PBE0-D3(BJ) 0.19, r²SCAN-D4 0.31, CCSD(T) 0.08 (on 12). Between like-charged cases that differ only in the ion or the ligand, the 104 changes were off by 35% of their measured mean size, and 96% of the 83 of 0.2 V or more had the right sign. Within one oxidation state, the 46 changes were off by 14% of their measured mean size, and 100% of the 35 of 0.2 V or more had the right sign. The check of ωB97M-V, whose marks were 0.3 V, 50% and 85%, was passed. For the 4 with this case's charges, the mean error was +0.44. For the 3 with this ion, the mean error was +0.38. Too few have this ligand to give an error for those.", "scatter": "Independent searches of one solute's outer waters scatter by about 6 kJ/mol, which here is a standard deviation of about 0.08 in the value.", "standard potential against the hydrogen electrode, in V": {"ωB97M-V": 0.67, "PBE0-D3(BJ)": 0.81, "r²SCAN-D4": -0.21}, "agreement": "The 3 methods differ in sign, and span 1.02, or 152% of ωB97M-V's value. They share the structures and the model of the water, whose errors aren't in that spread."}, {"model": "with no outer waters", "equation": "[CeF₅(H₂O)₂]⁻ + e⁻ ⇌ [CeF₅]²⁻ + 2 H₂O", "known_error": "Against 76 potentials that were measured, or follow from measured constants, ωB97M-V's values with no outer waters were 0.47 V off on average (83% of their mean size), with a mean error of +0.43. The other methods' average misses were: PBE0-D3(BJ) 0.36, r²SCAN-D4 0.27, LC-ωPBE-D3(BJ) 0.44, CCSD(T) 0.29 (on 12). Between like-charged cases that differ only in the ion or the ligand, the 104 changes were off by 29% of their measured mean size, and 99% of the 83 of 0.2 V or more had the right sign. Within one oxidation state, the 46 changes were off by 18% of their measured mean size, and 100% of the 35 of 0.2 V or more had the right sign. The check of ωB97M-V, whose marks were 0.3 V, 50% and 85%, was missed. For the 4 with this case's charges, the mean error was +0.18. For the 3 with this ion, the mean error was +0.79. Too few have this ligand to give an error for those.", "standard potential against the hydrogen electrode, in V": {"ωB97M-V": 0.25, "PBE0-D3(BJ)": 0.2, "r²SCAN-D4": -0.82, "LC-ωPBE-D3(BJ)": 0.61}, "agreement": "The 4 methods differ in sign, and span 1.43, or 572% of ωB97M-V's value. They share the structures and the model of the water, whose errors aren't in that spread.", "in_another_continuum": {"ωB97M-V in C-PCM": 0.04}}], "free_energy's_parts_kJ_per_mol, with H₂ as the reductant": {"ωB97M-V energy in a vacuum": 1740.6, "ωB97M-V SMD solvation": -578.2, "the protons' cited hydration": -1112.5, "B3LYP-D4 nuclear motion, with spin and symmetry": -74.3, "total with no outer waters": -24.3, "ωB97M-V change to the model with outer waters": -39.8, "total with 12 outer waters": -64.2}, "second_search": {"about": "The species were searched again, with twice the starts and other random numbers, and their outer waters once more. The record's other values are the first search's.", "equation": "[CeF₅(H₂O)]⁻ + e⁻ ⇌ [CeF₅(H₂O)]²⁻", "ωB97M-V's standard potential against the hydrogen electrode, in V": {"with 12 outer waters": 0.75, "with no outer waters": 0.16}, "ωB97M-V_free_energy_above_the_first_search's_form_with_no_outer_waters_kJ_per_mol": {"[CeF₅(H₂O)₂]⁻": -8.6, "[CeF₅]²⁻": 0.2}}, "species": [{"species": "[CeF₅(H₂O)₂]⁻", "spin": "singlet", "coordination_number": 7, "shape": "pentagonal bipyramidal", "opposite_each_other": ["F and F", "F and H₂O", "F and H₂O"], "bonds_to_the_centre": [{"donor": "F", "B3LYP-D4_lengths_Å": [2.151, 2.151, 2.17, 2.17, 2.174], "ωB97M-V_bond_orders": [0.83, 0.83, 0.78, 0.78, 0.77]}, {"donor": "H₂O", "B3LYP-D4_lengths_Å": [2.61, 2.613], "ωB97M-V_bond_orders": [0.28, 0.28]}], "ωB97M-V_charges_e": {"Ce": 1.34, "F, on average": -0.53, "H₂O, on average": 0.15}, "most_positive_proton": {"on": "O", "ωB97M-V_charge_e": 0.425, "B3LYP-D4_bond_length_Å": 0.97}, "ωB97M-V_levels_eV": {"highest filled": -11.837, "lowest empty": -0.793}, "ωB97M-V_dipole_D": 6.62, "ωB97M-V_SMD_solvation_energy_kJ_per_mol": -313.0, "B3LYP-D4_zero_point_energy_kJ_per_mol": 140.6, "symmetry_number": 2, "searched": {"relaxations by the learned potential": 704, "constitutions ranked by DFT": 34, "forms that DFT began to relax": 19}, "other_forms": [{"form": "[CeF₅(H₂O)]⁻", "spin": "singlet", "shape": "octahedral", "donors": {"F": 5, "H₂O": 1}, "free_energy_above_it_with_no_outer_waters_kJ_per_mol": {"ωB97M-V": -8.5, "PBE0-D3(BJ)": -15.7, "r²SCAN-D4": -6.8, "LC-ωPBE-D3(BJ)": -17.8}}, {"form": "[CeF₅]⁻", "spin": "singlet", "shape": "trigonal bipyramidal", "donors": {"F": 5}, "free_energy_above_it_with_no_outer_waters_kJ_per_mol": {"ωB97M-V": 0.0, "PBE0-D3(BJ)": -12.6, "r²SCAN-D4": 2.9, "LC-ωPBE-D3(BJ)": -14.9}}], "B3LYP-D4_harmonic_wavenumbers_cm⁻¹": "41i 25 55 75 91 98 106 119 129 146 152 185 192 199 202 241 254 358 370 383 404 435 445 474 1550 1554 3762 3763 3845 3847", "B3LYP-D4_atoms_Å": "Ce 0.000 0.000 0.000; F -1.859 1.081 -0.006; F -1.053 -1.861 -0.370; F 1.884 -1.035 0.074; F 0.118 0.091 -2.165; F 0.650 1.190 1.700; O 1.215 2.168 -0.796; O -0.700 -1.136 2.246; H 1.167 2.929 -0.196; H -1.495 -1.689 2.202; H -0.840 -0.530 2.991; H 0.952 2.499 -1.669", "forms_compared_with_outer_waters": {"about": "Each is from its own search, and as DFT left it. Their free energies are by ωB97M-V and the learned potential's vibrations, and are unsure by about 10 kJ/mol. ", "forms": [{"form": "[CeF₅(H₂O)₂]⁻", "spin": "singlet", "shape": "pentagonal bipyramidal", "donors": {"F": 5, "H₂O": 2}, "free_energy_kJ_per_mol": 0}, {"form": "[CeF₅(H₂O)₃]⁻", "spin": "singlet", "shape": "dodecahedral", "donors": {"F": 5, "H₂O": 3}, "free_energy_kJ_per_mol": 11}, {"form": "[CeF₅(H₂O)]⁻", "spin": "singlet", "shape": "octahedral", "donors": {"F": 5, "H₂O": 1}, "free_energy_kJ_per_mol": 17}]}, "its_clusters_with_outer_waters": [{"hydrogen_bonds_given_to_the_outer_waters": 4, "hydrogen_bonds_taken_from_them": 8, "ωB97M-V_charge_on_them_e": -0.11, "B3LYP-D4_bonds_to_the_centre_Å": {"F": [2.158, 2.162, 2.17, 2.217, 2.228], "H₂O": [2.496, 2.589]}, "ωB97M-V_chemical_potential_less_that_with_no_outer_waters_kJ_per_mol": -9.4}], "the_first_cluster's_B3LYP-D4_atoms_Å": "Ce 0.000 0.000 0.000; F -1.797 0.918 -0.776; F -1.019 -1.904 -0.213; F 1.936 -0.785 0.541; F 0.427 -0.464 -2.126; F -0.094 1.757 1.366; O 1.546 1.849 -0.945; O -0.485 -0.851 2.296; H 1.262 2.718 -0.575; H -0.124 -1.754 2.508; H -0.177 -0.252 3.015; H 1.330 1.921 -1.908; O -1.302 3.236 -2.208; H -0.579 2.924 -2.786; H -1.579 2.425 -1.734; O 0.217 -4.275 0.313; H 1.078 -4.334 -0.166; H -0.211 -3.450 0.001; O 0.822 1.818 -3.611; H 0.541 0.911 -3.379; H 1.736 1.713 -3.962; O 5.755 -0.165 -0.702; H 6.501 -0.376 -1.283; H 5.102 -0.895 -0.845; O 0.303 1.226 3.962; H 1.244 1.221 4.194; H 0.261 1.646 3.074; O 2.671 -4.535 -0.929; H 2.573 -4.838 -1.845; H 3.100 -3.646 -1.001; O 2.654 -1.286 -3.455; H 1.802 -1.038 -3.035; H 3.016 -0.432 -3.782; O 0.504 -3.312 2.827; H 0.476 -3.738 1.928; H 1.445 -3.244 3.046; O 0.212 4.104 0.002; H -0.066 3.432 0.656; H -0.378 3.940 -0.770; O 3.743 -1.998 -1.066; H 3.420 -1.738 -1.968; H 3.104 -1.567 -0.455; O 4.295 1.981 -1.668; H 4.819 1.229 -1.302; H 3.405 1.908 -1.263; O 3.480 1.292 -4.149; H 4.074 1.592 -4.853; H 3.883 1.591 -3.289"}, {"species": "[CeF₅]²⁻", "spin": "doublet", "spins_tried": ["doublet"], "ωB97M-V_⟨S²⟩": 0.751, "coordination_number": 5, "shape": "trigonal bipyramidal", "bonds_to_the_centre": [{"donor": "F", "B3LYP-D4_lengths_Å": [2.271, 2.276, 2.284, 2.309, 2.311], "ωB97M-V_bond_orders": [0.6, 0.59, 0.58, 0.56, 0.55]}], "ωB97M-V_charges_e": {"Ce": 1.38, "F, on average": -0.68}, "ωB97M-V_spin_on_the_centre": 1.01, "ωB97M-V_levels_eV": {"highest filled": -7.205, "lowest empty": 0.617}, "ωB97M-V_dipole_D": 0.48, "ωB97M-V_SMD_solvation_energy_kJ_per_mol": -829.6, "B3LYP-D4_zero_point_energy_kJ_per_mol": 12.8, "B3LYP-D4_symmetric_stretch_of_the_bonds_to_the_centre_cm⁻¹": 382, "symmetry_number": 6, "searched": {"relaxations by the learned potential": 704, "constitutions ranked by DFT": 25, "forms that DFT began to relax": 30}, "B3LYP-D4_harmonic_wavenumbers_cm⁻¹": "36 51 67 72 75 97 108 297 300 324 327 382", "B3LYP-D4_atoms_Å": "Ce 0.000 0.000 0.000; F -0.410 1.791 -1.356; F 2.049 -0.978 -0.026; F -0.693 -1.411 -1.691; F -1.538 -0.882 1.427; F 0.742 1.454 1.635", "forms_compared_with_outer_waters": {"about": "Each is from its own search, and as DFT left it. Their free energies are by ωB97M-V and the learned potential's vibrations, and are unsure by about 10 kJ/mol. ", "forms": [{"form": "[CeF₅(H₂O)]²⁻", "spin": "doublet", "shape": "octahedral", "donors": {"F": 5, "H₂O": 1}, "free_energy_kJ_per_mol": 0}, {"form": "[CeF₅]²⁻", "spin": "doublet", "shape": "trigonal bipyramidal", "donors": {"F": 5}, "free_energy_kJ_per_mol": 21}]}, "its_clusters_with_outer_waters": [{"its_form_in_this_cluster": {"form": "[CeF₅(H₂O)]²⁻", "spin": "doublet", "shape": "octahedral", "donors": {"F": 5, "H₂O": 1}}, "hydrogen_bonds_given_to_the_outer_waters": 2, "hydrogen_bonds_taken_from_them": 10, "ωB97M-V_charge_on_them_e": -0.54, "B3LYP-D4_bonds_to_the_centre_Å": {"F": [2.272, 2.325, 2.335, 2.354, 2.36], "H₂O": [2.695]}, "ωB97M-V_chemical_potential_less_that_with_no_outer_waters_kJ_per_mol": -74.3}], "the_first_cluster's_B3LYP-D4_atoms_Å": "Ce 0.000 0.000 0.000; F -0.453 -2.231 0.599; F -2.302 0.387 0.033; F 2.360 0.013 0.034; F 0.131 1.975 -1.220; F 0.091 0.882 2.092; O 0.446 -1.221 -2.361; O -3.271 0.738 -2.436; H 1.340 -1.613 -2.191; H -0.188 -1.983 -2.292; H -2.552 1.190 -2.933; H -2.927 0.677 -1.513; O -4.055 -1.655 0.242; H -4.091 -1.900 -0.703; H -3.415 -0.908 0.249; O 2.404 3.456 4.819; H 2.078 3.342 3.889; H 1.868 4.178 5.179; O -1.075 2.051 -3.583; H -0.622 2.030 -2.702; H -0.631 1.335 -4.099; O 1.530 3.114 2.250; H 2.296 2.890 1.672; H 0.967 2.302 2.220; O 0.252 -0.032 -4.804; H 0.340 -0.533 -3.953; H -0.303 -0.589 -5.369; O 2.883 -2.137 -1.466; H 2.845 -1.337 -0.890; H 2.500 -2.846 -0.899; O 0.146 4.378 -4.405; H -0.369 3.564 -4.175; H -0.490 5.105 -4.332; O 1.710 4.000 -2.041; H 1.234 4.238 -2.864; H 1.178 3.256 -1.679; O -1.345 -3.181 -1.790; H -2.203 -2.776 -2.055; H -1.196 -2.916 -0.855; O 1.564 -3.910 0.238; H 0.786 -3.319 0.401; H 1.199 -4.684 -0.216; O 3.585 2.276 0.562; H 4.391 2.067 1.056; H 3.177 1.396 0.349; O -3.682 -1.928 -2.582; H -4.222 -2.199 -3.338; H -3.537 -0.949 -2.676"}], "run_times": ["a search by a learned potential (OrbMol-v2, with a cheap continuum), with single points by B3LYP-D4 in C-PCM water in PySCF, 3 runs (3 to 18 atoms): 18 to 330 s each on 8 vCPUs (AMD EPYC).", "relaxation of the likeliest forms by B3LYP-D4 in C-PCM water, in PySCF, 9 runs (9 to 18 atoms): 287 to 1,202 s each on 8 vCPUs (AMD EPYC, Intel Xeon).", "a search by a learned potential (OrbMol-v2, with a cheap continuum), with single points and forces by B3LYP-D4 in C-PCM water in PySCF, 2 runs (18 atoms): 298 to 502 s each on 8 vCPUs (Intel Xeon).", "a search by a learned potential (OrbMol-v2, with a cheap continuum and a closed-shell stand-in for the centre), with single points by B3LYP-D4 in C-PCM water in PySCF, 2 runs (9 to 15 atoms): 194 to 211 s each on 8 vCPUs (AMD EPYC).", "a search by a learned potential (OrbMol-v2, with a cheap continuum and a closed-shell stand-in for the centre), with single points and forces by B3LYP-D4 in C-PCM water in PySCF, 2 runs (18 atoms): 443 to 616 s each on 8 vCPUs (AMD EPYC, Intel Xeon).", "relaxation of the likeliest forms by B3LYP-D4 in C-PCM water, in PySCF (3 atoms): 17 s on 4 vCPUs (AMD EPYC).", "vibrations by B3LYP-D4 in C-PCM water, in PySCF, 5 runs (2 to 6 atoms): 5 to 197 s each on 4 vCPUs (AMD EPYC, Intel Xeon).", "def2-TZVPD single points in PySCF, in four functionals in SMD water, and in ωB97M-V also in C-PCM and a vacuum, 18 runs (2 to 15 atoms): 5 to 438 s each on 4 vCPUs (AMD EPYC, Intel Xeon).", "vibrations by B3LYP-D4 in C-PCM water, in PySCF, 5 runs (9 to 15 atoms): 124 to 431 s each on 16 vCPUs (AMD EPYC).", "a search for forms with more bound waters by a learned potential (OrbMol-v2, with a cheap continuum), with single points by B3LYP-D4 in C-PCM water in PySCF, 4 runs (12 to 18 atoms): 48 to 150 s each on 8 vCPUs (AMD EPYC, Intel Xeon).", "a search of outer waters by a learned potential (OrbMol-v2, with a cheap continuum), 9 runs (42 to 51 atoms): 353 to 865 s each on 32 vCPUs (AMD EPYC, Intel Xeon).", "relaxation with outer waters by B3LYP-D4 in C-PCM water, in PySCF, 18 runs (42 to 51 atoms): 887 to 4,207 s each on 16 vCPUs (AMD EPYC, Intel Xeon).", "a search of outer waters by a learned potential (OrbMol-v2, with a cheap continuum), with a closed-shell stand-in for the centre, 9 runs (42 to 51 atoms): 432 to 1,536 s each on 32 vCPUs (AMD EPYC, Intel Xeon).", "def2-TZVPD single points in PySCF, in three functionals in SMD water, 7 runs (42 to 48 atoms): 917 to 1,655 s each on 16 vCPUs (AMD EPYC, Intel Xeon).", "def2-TZVPD single points in PySCF, in three functionals in SMD water, 2 runs (51 atoms): 1,112 to 1,131 s each on 32 vCPUs (AMD EPYC, Intel Xeon).", "vibrations with outer waters by B3LYP-D4 in C-PCM water, in PySCF, 10 runs (45 to 48 atoms): 1,750 to 2,416 s each on 32 vCPUs (AMD EPYC, Intel Xeon).", "relaxation of the likeliest forms by B3LYP-D4 in C-PCM water, in PySCF, 4 runs (18 atoms): 749 to 1,579 s each on 16 vCPUs (AMD EPYC).", "a search by a learned potential (OrbMol-v2, with a cheap continuum), with single points by B3LYP-D4 in C-PCM water in PySCF, 2 runs (12 to 18 atoms): 142 to 146 s each on 16 vCPUs (AMD EPYC, Intel Xeon).", "a search by a learned potential (OrbMol-v2, with a cheap continuum), with single points and forces by B3LYP-D4 in C-PCM water in PySCF, 2 runs (18 atoms): 321 to 636 s each on 16 vCPUs (AMD EPYC, Intel Xeon).", "a search by a learned potential (OrbMol-v2, with a cheap continuum and a closed-shell stand-in for the centre), with single points by B3LYP-D4 in C-PCM water in PySCF, 2 runs (12 to 15 atoms): 147 to 168 s each on 16 vCPUs (AMD EPYC, Intel Xeon).", "a search by a learned potential (OrbMol-v2, with a cheap continuum and a closed-shell stand-in for the centre), with single points and forces by B3LYP-D4 in C-PCM water in PySCF, 2 runs (18 atoms): 443 to 537 s each on 16 vCPUs (AMD EPYC).", "relaxation by B3LYP-D4 in C-PCM water, in PySCF (2 atoms): 17 s on 4 vCPUs (AMD EPYC)."]}